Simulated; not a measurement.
{"material": "amorphous Ge₂₈Si₂₄As₈Se₄₀", "nominal_atomic_percent": {"As": 8.0, "Ge": 28.0, "Se": 40.0, "Si": 24.0}, "how_its_cells_were_made": "A learned potential (a NEP) cooled 6 melts of about 100 atoms (starting temperature 1200 K) at 0.7 K/ps, under 0.3 GPa, and another, PET-MAD, annealed them. VASP, in r²SCAN+rVV10 without spin, then relaxed each glass's atoms and volume at 0 K. The melts were cooled under a load, which was chosen to bring six trial glasses near their measured densities. So fast a quench leaves more disorder than a real glass has, and the composition may really crystallise or unmix.", "cell": "Number 2 of 6. One cell's values scatter about the glass's.", "atoms_in_the_cell": {"As": 8, "Ge": 28, "Se": 40, "Si": 24}, "structure": {"method": "A learned potential's quench, last relaxed in r²SCAN+rVV10 by our DFT code.", "cubic_cell_side_angstrom": 13.779, "positions_angstrom": {"As": [[6.61, 10.05, 3.56], [5.38, 4.63, 6.31], [8.41, 8.12, 10.31], [13.35, 0.81, 6.89], [10.24, 12.8, 6.86], [9.53, 8.01, 5.36], [13.35, 9.68, 1.35], [0.63, 7.66, 8.38]], "Ge": [[11.15, 2.21, 1.65], [1.4, 13.07, 11.89], [7.39, 5.99, 7.1], [2.02, 5.63, 3.99], [3.53, 7.11, 1.2], [4.8, 7.64, 12.83], [0.9, 3.58, 4.65], [9.95, 1.13, 5.6], [8.91, 7.4, 12.72], [6.93, 8.58, 13.59], [11.56, 11.51, 5.31], [4.21, 8.12, 6.07], [6.22, 8.24, 7.44], [7.01, 8.06, 2.24], [4.32, 6.11, 4.74], [6.75, 13.22, 4.4], [0.7, 7.49, 4.87], [11.53, 11.54, 1.15], [8.04, 11.91, 6.12], [1.91, 8.92, 6.58], [10.58, 6.0, 8.01], [6.53, 3.14, 4.89], [3.91, 8.39, 10.59], [9.09, 6.99, 3.13], [12.74, 8.27, 3.29], [2.06, 10.37, 0.77], [7.61, 9.51, 5.77], [5.57, 9.77, 9.34]], "Se": [[4.48, 3.93, 13.62], [11.48, 9.76, 12.09], [6.14, 0.56, 12.36], [13.74, 11.04, 6.31], [0.93, 7.55, 12.29], [7.46, 4.79, 9.22], [3.87, 6.32, 9.31], [2.78, 8.87, 2.78], [0.66, 10.77, 10.04], [3.48, 11.63, 11.95], [5.1, 2.57, 3.05], [8.31, 13.72, 2.49], [1.85, 5.49, 1.62], [3.37, 1.3, 6.31], [11.7, 6.56, 10.13], [10.03, 2.35, 13.29], [4.34, 2.84, 10.03], [11.91, 0.26, 10.79], [1.52, 12.49, 1.92], [3.5, 11.62, 4.96], [5.16, 12.36, 1.55], [1.87, 0.28, 9.66], [5.45, 6.15, 2.46], [7.02, 1.14, 8.05], [9.77, 10.18, 2.24], [11.84, 6.27, 0.07], [4.83, 11.88, 8.5], [7.19, 10.87, 12.94], [2.83, 1.08, 13.35], [8.74, 4.54, 3.39], [11.05, 9.86, 8.39], [13.19, 1.45, 0.6], [13.37, 3.73, 11.66], [7.89, 5.19, 13.09], [1.41, 1.91, 3.08], [11.13, 3.5, 8.59], [12.53, 6.13, 6.04], [8.4, 12.17, 9.92], [1.3, 4.08, 8.27], [12.17, 12.86, 3.36]], "Si": [[11.36, 6.53, 2.27], [5.41, 4.9, 10.22], [12.1, 1.92, 12.42], [4.54, 2.19, 12.19], [3.42, 1.29, 3.99], [10.68, 8.57, 10.26], [12.77, 8.31, 13.28], [7.48, 10.26, 10.73], [4.43, 9.65, 4.28], [3.47, 12.87, 3.03], [1.35, 2.4, 6.66], [7.59, 1.23, 5.82], [13.55, 0.95, 9.28], [1.51, 8.68, 10.34], [13.35, 3.21, 9.46], [11.05, 4.28, 3.01], [10.86, 9.53, 4.14], [5.75, 5.44, 12.46], [13.32, 9.8, 8.23], [10.31, 0.57, 3.28], [4.42, 13.17, 13.3], [11.67, 2.48, 6.54], [6.97, 12.6, 8.14], [12.36, 4.1, 4.97]]}}, "density": {"method": "The volume that VASP's r²SCAN+rVV10 gave after the learned potential's quench.", "known_error": "It was about 4% under the measured density in 32 chalcogenide glasses and films.", "g_per_cm3": 4.1}, "thermal_conductivity": {"method": "Calculated by the harmonic theory of Allen and Feldman, in r²SCAN+rVV10 without spin, by our plane-wave PAW DFT code. That relaxed the cell's atoms again at its volume, to 0.003 eV/Å, and found its force constants by perturbation theory, at 300 eV and Γ. They were interpolated to 4×4×4 wavevectors, with the long-ranged forces of the Born charges. A mode's diffusivity sums its couplings to the others by the heat flux, and we gave that sum's delta function a Gaussian's standard deviation of 0.53 meV, which is four spacings of the lower half of the modes. The modes have Bose–Einstein statistics, and the structure is frozen at every temperature. Anharmonicity, the long free paths of sound waves, any electrons' heat and a film's interfaces are left out.", "known_error": "It usually reads low, and it failed its check on changes. For about 35 chalcogenide glasses and films at room temperature, it gave a median of about 0.75 of the measured value, and 0.6 to 1.15 for eight in ten. Most bulk selenides read about 0.7, as did Ge₂Sb₂Te₅, the best-measured film, while one laboratory's films and two Te-rich glasses mostly read high. It followed the changes among bulk Ge–Ga–Se glasses, but among like tellurides it did worse than assuming none. Other temperatures are unchecked, and many such glasses soften or crystallise below 600 K.", "at_300_k_w_per_m_k": 0.203, "along_x_y_and_z_at_300_k_w_per_m_k": [0.182, 0.203, 0.222], "by_temperature_w_per_m_k": {"100 K": 0.173, "150 K": 0.189, "200 K": 0.196, "250 K": 0.2, "300 K": 0.203, "400 K": 0.205, "500 K": 0.206, "600 K": 0.207}}, "dielectric_response": {"method": "Perturbation theory in r²SCAN+rVV10 by our DFT code, on one shifted k-point, with the ions' part from the harmonic modes at Γ. One soft mode can dominate that part in a cell.", "known_error": "These weren't checked against measurements, and defect levels in a quenched cell's gap can inflate them. In 99 chalcogenide cells the electronic constant was a median 6% above that of a method in VASP, and the static one 9%. In this cell, the program warned that the k-points may be too few for this response.", "electronic_dielectric_constant": 10.6, "static_dielectric_constant": 14.5, "mean_born_charges_e": {"As": -0.93, "Ge": 1.07, "Se": -1.63, "Si": 1.78}}, "run_times": ["r²SCAN+rVV10 relaxation, perturbation theory with a field and Allen–Feldman sums in our DFT code (100 atoms): 857 s on 16 vCPUs (AMD EPYC)."]}